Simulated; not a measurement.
{"formula": "Sr5SnSi2", "space_group": "I4/mcm", "property": "optical response and colour of a metal", "method": {"name": "r²SCAN", "program": "dft", "known_error": "In our tests on 21 metals, its reflectance near 633 nm missed the measured one by 4 percentage points in the median, but by 19 to 28 in copper, TiN and AuAl₂, and in an earlier test by 38 in VN."}, "notes": ["The spectrum is that of independent particles, without local fields or spin–orbit coupling. The free electrons' damping isn't calculated, but taken as 0.1 eV. The transitions between bands are smeared by 0.1 eV, and their lifetimes, which would smooth peaks and dips, are left out.", "A reflectance is a flat surface's at normal incidence, and the colour is that of its mirror reflection in daylight. They and ε are means over polarisations. The film is free-standing and has that mean ε, and the sunlight is AM1.5G. The sphere is far smaller than the wavelength, and a value for a range is a mean over photon energy."], "caution": "Some of these results are doubtful; see the notes after them.", "values": {"unscreened_plasma_energy_of_free_electrons_eV": null, "polarisation_of_plasmon_and_onset": "none, as they are those of the mean ε", "lowest_plasmon_eV": null, "interband_onset_eV": null, "reflectance_percent": {"450 nm": 50, "550 nm": 44, "633 nm": 44, "650 nm": 42}, "permittivity_at_633_nm": {"ε1": 15, "ε2": 15}, "interband_ε2": {"0.5 eV": 2.4, "0.75 eV": 6.3, "1 eV": 6.7, "1.25 eV": 7.4, "1.5 eV": 11, "2 eV": 16, "3 eV": 11, "5 eV": 5.3}, "colour_CIELAB": {"L*": 73, "a*": 2, "b*": -4, "C*": 4}, "sunlight_absorbed_by_an_opaque_piece_percent": 58, "daylight_through_a_10_nm_film_percent": 27, "width_of_hyperbolic_range_eV": 0.0, "absorption_of_a_small_sphere_in_water_um2_per_um3": {"400 to 700 nm": 15, "700 to 1350 nm": 3.4}, "mean_interband_ε2_from_800_to_2500_nm": 6.9}, "structure": {"cell": {"a": 8.24, "c": 16.078}, "sites": [["Sr", "4c", 0, 0, 0], ["Sr", "16l", 0.1797, 0.6797, 0.1352], ["Sn", "4a", 0, 0, 0.25], ["Si", "8h", 0.3927, 0.8927, 0]], "relaxed_in": "r²SCAN", "starting_structure": "a calculated one from the Alexandria database"}, "ground_state": {"method": "r²SCAN", "program": "dft", "energy_above_hull_meV_per_atom": 0, "magnetic_order": "none"}, "notes_on_the_results": {"notes": ["In this method it is a semimetal, whose few free carriers depend on how the Fermi level is smeared. Their plasma energy comes out about 0.8 eV (0.9 across c and 0.4 along c), which is too rough to count as a value, and the plasmon gets none either.", "Up to 8 eV, the mean ε₂ of the transitions between bands has a local peak of 17 at 2.5 eV. It is already over 1 at 0.3 eV, the lowest energy that is looked at, so no onset is given.", "At 633 nm, depending on the polarisation, it reflects 43% across c and 46% along c, a contrast of 3 points.", "The absorption of a small sphere of it in water has no strong, clear peak between 0.5 and 5 eV, but rises to 85 μm² per μm³ by 5 eV. The sphere's plasmon needs ε₁ near −3.5 and a small ε₂.", "From 4.12 eV to 4.35 eV, ε₁ is negative for one polarisation and positive for another. But to count as hyperbolic it has to be larger in size than ε₂ in both, and no such range is 0.05 eV wide. Within that stretch it comes nearest at 4.24 eV, where ε is 0.26 + 6.1i across c and −0.56 + 5.0i along c.", "The remaining notes are on the crystal's structure and ground state.", "The ground state's bands, in r²SCAN, touch or overlap only slightly, and that functional can close a real gap."]}, "run_times": {"this_property": ["r²SCAN single point with independent-particle optics (16 atoms, 147 k-points, 268 bands, k·p interpolation between the k-points): 2.5 min on 4 vCPUs (AMD EPYC)."]}}